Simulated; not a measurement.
{"formula": "AgHg2GaTe4", "space_group": "I-42m", "property": "refractive index and optical absorption", "method": {"name": "r²SCAN+rVV10 by independent particles, moved to HSE06's gap, without excitons, local fields, phonons or spin–orbit coupling", "program": "dft", "known_error": "In our test on PbTe, whose gap spin–orbit coupling nearly closes, this method falsely made it a solar cell of 28% efficiency."}, "notes": ["The onsets share the error of HSE06's gap. In our tests on 80 compounds of Cu or Ag, HSE06 missed the measured gap by 0.35 eV on average, and was usually too narrow.", "The remaining notes are on the crystal's structure and ground state.", "r²SCAN+rVV10 puts Cu's and Ag's filled d levels too high, so such a compound's gap is typically 0.6 to 1.1 eV too narrow, and can close.", "With spin–orbit coupling a gap in r²SCAN+rVV10 is usually too narrow, so it needn't be nearer the real one than the gap without."], "caution": "Some of these results are doubtful; see the notes after them.", "structure": {"cell": {"a": 6.421, "c": 12.569}, "sites": [["Ag", "2a", 0, 0, 0], ["Hg", "4d", 0, 0.5, 0.25], ["Ga", "2b", 0, 0, 0.5], ["Te", "8i", 0.2406, 0.2406, 0.383]], "relaxed_in": "r²SCAN+rVV10", "starting_structure": "a calculated one, made by putting other elements into a structure from the Materials Project or the Crystallography Open Database and relaxing it with the learned potential PET-OMat"}, "values": {"refractive_index_at_long_wavelengths": 3.33, "electronic_permittivity": 11.1, "refractive_index_at_589_nm": 3.96, "refractive_index_at_589_nm_by_polarisation": {"across c": 3.97, "along c": 3.94}, "birefringence_at_long_wavelengths": 0.021, "birefringence_at_589_nm": 0.033, "abbe_number": null, "onset_of_direct_absorption_at_1_per_μm_eV": 0.67, "onset_above_band_gap_eV": 0.06, "onset_of_direct_absorption_at_10_per_μm_eV": 1.9, "direct_absorption_at_589_nm_per_μm": 17, "efficiency_of_an_ideal_solar_cell_0.5_μm_thick_by_direct_absorption_percent": 18.7}, "ground_state": {"method": "r²SCAN+rVV10", "program": "dft", "energy_above_hull_meV_per_atom": 3, "magnetic_order": "none"}, "notes_on_the_results": {"notes": ["Spin–orbit coupling takes much of HSE06's gap, so this spectrum, which lacks it, may be far from the real one.", "Every transition is moved up by 0.44 eV, which makes the least direct gap 0.61 eV, as in HSE06. That is also its band gap.", "The transition across r²SCAN+rVV10's least direct gap, at Γ, is allowed: its Kane energy 2|p|²/m is 3.32 eV, as a mean over polarisations (0.00 across c and 10 along c). Another strong transition lies only 0.03 eV higher, and isn't counted.", "The polarisations' onsets lie close together: their spread, from where one reaches 1 per μm to where all do, is 0.04 eV.", "Up to 8 eV, the mean ε₂, smoothed, has peaks of 12 at 2.4 eV, 10 at 4.3 eV and 10 at 5.2 eV.", "Light of 589 nm lies above the direct gap, so the index there is the real part of a complex one, which we haven't tested and which can change fast with the wavelength. The mean index doesn't rise from 656 nm to 486, where it is 3.74 and 3.25, so it has no Abbe number.", "Sunlight (AM1.5G) offers 61.8 mA/cm² above the band gap of 0.61 eV, of which a film 500 nm thick on a mirror, with no reflection at its front, absorbs 59.5. With only the radiative loss of a perfect absorber with that gap, a film's efficiency would be 18.7%. That is as uncertain as the absorption near the edge.", "The shift exceeds the gap that it corrects, so the strength of the absorption near the edge is uncertain.", "Spin–orbit coupling, which is left out, narrows the least direct gap by 0.28 eV, and may move the onsets by as much. A solar cell's efficiency could be far from this one.", "Spin–orbit coupling may invert these bands, which would make this spectrum's edge false."]}, "run_times": {"this_property": ["HSE06 single point (8 atoms, 75 k-points): 26 s on 16 vCPUs (Intel Xeon).", "HSE06 single point (8 atoms, 75 k-points): 90 s on 16 vCPUs (Intel Xeon).", "HSE06 single point with band energies (8 atoms, 75 k-points, bands at 3 k-points): 53 s on 16 vCPUs (AMD EPYC).", "r²SCAN+rVV10 single point with independent-particle optics, 2 runs (8 atoms, 147 k-points): 41 s (1 k-point for the optics, 12 empty bands) and 6.8 min (46 empty bands) on 4 vCPUs (AMD EPYC).", "Together these used 75 vCPU-minutes."]}}